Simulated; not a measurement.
{"material": "W(110) on TaN-ended Ta₂N(−12−11) (ε-Fe₂N structure)", "family": "metal films on conducting carbides and nitrides", "design": {"metal": "W(110)", "substrate": "Ta2N(-12-11):TaN"}, "interface": "W(110) on TaN-ended Ta₂N(−12−11) (ε-Fe₂N structure)", "metal_structure": "bcc", "model": "A clean film on a clean face, at 0 K. It is strained to a common cell with at least six of its atoms to a layer, and never to a smaller one or a multiple of that, even where the two lattices match, so it usually meets the face at many different sites. The work of adhesion is the work to part them, or twice the metal's surface energy if that is less. The contact angle follows from it by the Young–Dupré equation.", "method": "r²SCAN+rVV10 with PAW at 450 eV, in the DFT code. The learned potential PET-MAD searched for the face's reconstruction and the film's placing, and DFT relaxed the lowest that it found, with the ceramic's lower half held and the film's outer layers rigid. There is no dipole correction. Each material's crystal and surface energy, and an insulator's band edges, were calculated once beforehand, and aren't among this design's timed runs.", "check_against_measurements": {"summary": "The work of adhesion was compared with published wetting, mostly read at second hand (Samsonov 1980, Xiao 1996, Nicholas 1998, Frage 2002, and others). Nearly all is of liquid drops, whose works were divided by 0.78, the median ratio of the liquids' measured tensions to the calculated surface energies. Only six pairs on these crystals were scored, too few for a verdict. Changes between Ag, Cu, Co and Ni on TiN were 0.89 J/m² off, against 1.68 for predicting none. The one change of substrate was 2.7 J/m² off, against a single doubtful angle for Co on ZrN, so the least change is supported only for a change of metal. On TiN and TiC, Ag, Cu, Co and Sn came out 0.5 to 1.2 J/m² too high. Pairs that reacted in the laboratory or were disputed were left out, though some are allowed here, such as Co on TiC. The angle was not scored, and the height is unchecked. Those six are all on the rock salt structure. Two that were found later, Cu on Mo₂C and Ag on Ti₂SnC, were missed by 0.1 and 0.2 J/m². The second was calculated to wet fully, so its value is just twice silver's surface energy. The other structures are unchecked, as are films of Sb, Bi and compounds.", "properties": {"work of adhesion": {"bar": "missed, with an error in a change of 1.30 J/m² where at most 0.45 was allowed, on 4 independent changes where 8 were needed", "least_change_taken_as_resolved": "1.5 J/m²"}}}, "warnings": ["This face's ending names its highest atoms, or an ionic crystal's highest cation, which needn't make up its whole outer plane.", "To fit the cell, the film is strained by over 7% in one direction, far more than a thick film would hold. The work to part is that strained film's, while the metal's surface energy, which sets the contact angle and caps the work of adhesion, is the unstrained one."], "work_of_adhesion_J_per_m2": 4.82, "work_to_part_J_per_m2": 4.82, "work_to_part_before_sides_relax_J_per_m2": 5.41, "work_to_part_by_PET_MAD_J_per_m2": 4.43, "given_back_as_sides_relax_J_per_m2": {"film": 0.23, "ceramic": 0.37}, "contact_angle_degrees": 77, "metal_surface_energy_J_per_m2": 3.91, "ceramic_surface_energy_mean_of_both_faces_J_per_m2": 2.78, "first_layer_above_highest_ceramic_atom_angstrom": 2.28, "first_layer_to_nearest_ceramic_atom": {"W–Ta": {"least_angstrom": 2.57, "mean_angstrom": 2.76, "film_atoms": 15, "film_atoms_near_the_least": 15, "near_means_within_angstrom": 0.35}, "W–N": {"least_angstrom": 2.28, "mean_angstrom": 3.24, "film_atoms": 15, "film_atoms_near_the_least": 3, "near_means_within_angstrom": 0.35}}, "in_the_top_angstrom_of_a_cell_of_the_bare_face": "2 N and 6 Ta", "area_angstrom2": 102.1, "film_principal_strains": [0.0503, -0.0827], "angle_as_laid_between_film_shortest_in_plane_bond_and_face_shortest_repeat_degrees": 19.3, "k_mesh": [4, 2, 1], "crystals": ["Ta₂N is indexed in P-31m, with a = 5.279 Å, c = 4.921 Å, as DFT relaxed it. It started from the Materials Project's entry mp-1079438, which PET-MAD relaxed first."], "structure_relaxed_by_PET_MAD": {"cell_angstrom": [[7.217, 0.0, 0.0], [-2.849, 14.149, 0.0], [0.0, 0.0, 28.233]], "elements": ["Ta", "Ta", "Ta", "Ta", "Ta", "Ta", "N", "N", "N", "N", "Ta", "Ta", "Ta", "Ta", "Ta", "Ta", "N", "N", "Ta", "Ta", "Ta", "Ta", "Ta", "Ta", "N", "N", "N", "N", "Ta", "Ta", "Ta", "Ta", "Ta", "Ta", "N", "N", "Ta", "Ta", "Ta", "Ta", "Ta", "Ta", "N", "N", "N", "N", "Ta", "Ta", "Ta", "Ta", "Ta", "Ta", "N", "N", "Ta", "Ta", "Ta", "Ta", "Ta", "Ta", "N", "N", "N", "N", "Ta", "Ta", "Ta", "Ta", "Ta", "Ta", "N", "N", "W", "W", "W", "W", "W", "W", "W", "W", "W", "W", "W", "W", "W", "W", "W", "W", "W", "W", "W", "W", "W", "W", "W", "W", "W", "W", "W", "W", "W", "W", "W", "W", "W", "W", "W", "W", "W", "W", "W", "W", "W", "W", "W", "W", "W", "W", "W", "W", "W", "W", "W", "W", "W", "W", "W", "W", "W", "W", "W", "W"], "positions_angstrom": [[-1.109, 12.442, 13.575], [0.612, 5.54, 13.554], [4.141, 10.187, 13.61], [5.87, 3.275, 13.619], [2.458, 7.802, 13.635], [3.678, 0.7, 13.598], [4.025, 12.295, 13.496], [5.75, 5.342, 13.414], [0.382, 7.673, 13.476], [1.618, 0.406, 13.355], [0.209, 9.813, 13.378], [1.48, 2.538, 13.364], [1.909, 12.225, 13.414], [3.613, 5.196, 13.463], [5.525, 7.461, 13.312], [6.681, 0.284, 13.364], [3.949, 8.568, 12.293], [5.266, 1.581, 12.408], [2.424, 9.842, 11.316], [3.805, 2.784, 11.384], [4.278, 12.183, 11.268], [5.775, 5.12, 11.266], [0.496, 7.524, 11.262], [1.834, 0.419, 11.25], [0.285, 9.652, 11.175], [1.671, 2.558, 11.168], [2.163, 11.992, 11.188], [3.644, 4.901, 11.199], [1.987, 14.147, 10.971], [3.46, 7.027, 10.959], [-1.841, 9.419, 10.961], [-0.472, 2.316, 10.966], [0.072, 11.763, 10.949], [1.528, 4.678, 11.001], [-1.433, 12.954, 9.954], [0.035, 5.898, 9.958], [5.746, 7.113, 8.975], [7.17, 0.038, 8.975], [0.46, 9.472, 8.974], [1.884, 2.397, 8.974], [2.39, 11.829, 8.974], [3.814, 4.754, 8.974], [2.184, 13.968, 8.788], [3.608, 6.893, 8.788], [-1.678, 9.251, 8.788], [-0.253, 2.177, 8.788], [-1.838, 11.378, 8.619], [-0.414, 4.303, 8.619], [0.067, 13.706, 8.619], [1.492, 6.631, 8.619], [3.411, 9.024, 8.574], [4.836, 1.95, 8.574], [1.892, 10.266, 7.622], [3.317, 3.191, 7.622], [0.38, 11.506, 6.736], [1.805, 4.431, 6.736], [2.372, 13.814, 6.606], [3.796, 6.739, 6.606], [-1.487, 9.098, 6.606], [-0.062, 2.023, 6.606], [-1.685, 11.241, 6.297], [-0.261, 4.166, 6.297], [0.232, 13.583, 6.298], [1.656, 6.509, 6.298], [1.37, 8.58, 6.499], [2.795, 1.505, 6.499], [3.445, 11.113, 6.504], [4.869, 4.039, 6.504], [-1.95, 13.413, 6.347], [-0.525, 6.339, 6.347], [5.266, 7.505, 5.5], [6.69, 0.43, 5.5], [4.745, 14.979, 15.962], [7.363, 15.879, 16.025], [5.473, 17.761, 15.854], [3.518, 19.535, 15.924], [9.998, 16.647, 16.086], [8.18, 18.538, 16.047], [6.415, 20.44, 15.99], [4.56, 22.294, 15.736], [2.835, 24.313, 15.836], [8.977, 21.472, 15.899], [7.233, 23.4, 15.924], [5.434, 25.269, 15.87], [3.76, 27.239, 16.067], [8.27, 26.287, 15.76], [9.231, 13.942, 15.982], [4.24, 13.441, 18.197], [6.936, 14.395, 18.279], [5.085, 16.286, 18.242], [3.26, 18.189, 18.246], [9.623, 15.325, 18.291], [7.767, 17.224, 18.295], [5.926, 19.111, 18.239], [4.112, 21.007, 18.152], [2.306, 22.893, 18.182], [8.634, 20.072, 18.24], [6.812, 21.956, 18.201], [5.0, 23.811, 18.145], [3.204, 25.704, 18.198], [7.733, 24.79, 18.149], [5.923, 26.639, 18.222], [4.652, 14.868, 20.498], [7.349, 15.811, 20.498], [5.526, 17.698, 20.498], [3.703, 19.584, 20.498], [10.046, 16.755, 20.498], [8.222, 18.641, 20.498], [6.399, 20.528, 20.498], [4.576, 22.414, 20.498], [2.753, 24.301, 20.498], [9.096, 21.471, 20.498], [7.273, 23.358, 20.498], [5.45, 25.244, 20.498], [3.626, 27.131, 20.498], [8.146, 26.188, 20.498], [9.172, 13.925, 20.498], [4.215, 13.453, 22.733], [6.912, 14.396, 22.733], [5.089, 16.283, 22.733], [3.266, 18.169, 22.733], [9.609, 15.34, 22.733], [7.786, 17.226, 22.733], [5.962, 19.113, 22.733], [4.139, 20.999, 22.733], [2.316, 22.886, 22.733], [8.659, 20.056, 22.733], [6.836, 21.943, 22.733], [5.013, 23.829, 22.733], [3.19, 25.716, 22.733], [7.71, 24.772, 22.733], [5.886, 26.659, 22.733]]}, "structure_relaxed_by_DFT": {"cell_angstrom": [[7.217, 0.0, 0.0], [-2.849, 14.149, 0.0], [0.0, 0.0, 28.233]], "elements": ["Ta", "Ta", "Ta", "Ta", "Ta", "Ta", "N", "N", "N", "N", "Ta", "Ta", "Ta", "Ta", "Ta", "Ta", "N", "N", "Ta", "Ta", "Ta", "Ta", "Ta", "Ta", "N", "N", "N", "N", "Ta", "Ta", "Ta", "Ta", "Ta", "Ta", "N", "N", "Ta", "Ta", "Ta", "Ta", "Ta", "Ta", "N", "N", "N", "N", "Ta", "Ta", "Ta", "Ta", "Ta", "Ta", "N", "N", "Ta", "Ta", "Ta", "Ta", "Ta", "Ta", "N", "N", "N", "N", "Ta", "Ta", "Ta", "Ta", "Ta", "Ta", "N", "N", "W", "W", "W", "W", "W", "W", "W", "W", "W", "W", "W", "W", "W", "W", "W", "W", "W", "W", "W", "W", "W", "W", "W", "W", "W", "W", "W", "W", "W", "W", "W", "W", "W", "W", "W", "W", "W", "W", "W", "W", "W", "W", "W", "W", "W", "W", "W", "W", "W", "W", "W", "W", "W", "W", "W", "W", "W", "W", "W", "W"], "positions_angstrom": [[-1.133, 12.461, 13.515], [0.628, 5.544, 13.516], [4.123, 10.201, 13.583], [5.845, 3.272, 13.58], [2.46, 7.819, 13.605], [3.67, 0.702, 13.561], [3.996, 12.316, 13.483], [5.74, 5.354, 13.443], [0.364, 7.688, 13.477], [1.578, 0.453, 13.39], [0.192, 9.834, 13.336], [1.468, 2.564, 13.313], [1.881, 12.23, 13.343], [3.588, 5.195, 13.391], [5.512, 7.456, 13.304], [6.661, 0.268, 13.288], [3.946, 8.579, 12.279], [5.243, 1.59, 12.382], [2.402, 9.852, 11.281], [3.804, 2.794, 11.334], [4.268, 12.188, 11.248], [5.785, 5.146, 11.271], [0.495, 7.524, 11.254], [1.827, 0.42, 11.242], [0.269, 9.654, 11.159], [1.672, 2.566, 11.144], [2.15, 12.002, 11.169], [3.634, 4.905, 11.173], [1.935, 14.158, 10.94], [3.438, 7.04, 10.95], [-1.861, 9.442, 10.956], [-0.481, 2.351, 10.947], [0.056, 11.767, 10.911], [1.522, 4.686, 10.966], [-1.429, 12.958, 9.948], [0.04, 5.893, 9.952], [5.746, 7.113, 8.975], [7.17, 0.038, 8.975], [0.46, 9.472, 8.974], [1.884, 2.397, 8.974], [2.39, 11.829, 8.974], [3.814, 4.754, 8.974], [2.184, 13.968, 8.788], [3.608, 6.893, 8.788], [-1.678, 9.251, 8.788], [-0.253, 2.177, 8.788], [-1.838, 11.378, 8.619], [-0.414, 4.303, 8.619], [0.067, 13.706, 8.619], [1.492, 6.631, 8.619], [3.411, 9.024, 8.574], [4.836, 1.95, 8.574], [1.892, 10.266, 7.622], [3.317, 3.191, 7.622], [0.38, 11.506, 6.736], [1.805, 4.431, 6.736], [2.372, 13.814, 6.606], [3.796, 6.739, 6.606], [-1.487, 9.098, 6.606], [-0.062, 2.023, 6.606], [-1.685, 11.241, 6.297], [-0.261, 4.166, 6.297], [0.232, 13.583, 6.298], [1.656, 6.509, 6.298], [1.37, 8.58, 6.499], [2.795, 1.505, 6.499], [3.445, 11.113, 6.504], [4.869, 4.039, 6.504], [-1.95, 13.413, 6.347], [-0.525, 6.339, 6.347], [5.266, 7.505, 5.5], [6.69, 0.43, 5.5], [4.789, 14.931, 15.84], [7.391, 15.89, 15.968], [5.458, 17.766, 15.799], [3.526, 19.55, 15.87], [10.069, 16.654, 16.031], [8.194, 18.509, 15.973], [6.411, 20.434, 15.952], [4.562, 22.301, 15.702], [2.847, 24.306, 15.806], [8.982, 21.461, 15.884], [7.263, 23.39, 15.891], [5.472, 25.251, 15.818], [3.798, 27.214, 16.018], [8.274, 26.253, 15.753], [9.265, 13.951, 15.911], [4.274, 13.447, 18.117], [6.961, 14.399, 18.203], [5.12, 16.281, 18.148], [3.283, 18.182, 18.17], [9.651, 15.32, 18.21], [7.798, 17.221, 18.215], [5.945, 19.1, 18.17], [4.137, 21.008, 18.102], [2.33, 22.889, 18.121], [8.651, 20.062, 18.166], [6.823, 21.946, 18.135], [5.025, 23.817, 18.088], [3.228, 25.703, 18.132], [7.754, 24.786, 18.106], [5.953, 26.644, 18.147], [4.674, 14.867, 20.421], [7.371, 15.81, 20.421], [5.548, 17.697, 20.421], [3.724, 19.583, 20.421], [10.067, 16.754, 20.421], [8.244, 18.64, 20.421], [6.421, 20.527, 20.421], [4.598, 22.413, 20.421], [2.775, 24.3, 20.421], [9.118, 21.47, 20.421], [7.295, 23.356, 20.421], [5.471, 25.243, 20.421], [3.648, 27.13, 20.421], [8.168, 26.186, 20.421], [9.194, 13.924, 20.421], [4.237, 13.452, 22.656], [6.934, 14.395, 22.656], [5.111, 16.282, 22.656], [3.288, 18.168, 22.656], [9.631, 15.338, 22.656], [7.807, 17.225, 22.656], [5.984, 19.112, 22.656], [4.161, 20.998, 22.656], [2.338, 22.885, 22.656], [8.681, 20.055, 22.656], [6.858, 21.942, 22.656], [5.035, 23.828, 22.656], [3.211, 25.715, 22.656], [7.731, 24.771, 22.656], [5.908, 26.658, 22.656]]}, "run_times": ["search of a film's placings with PET-MAD (132 atoms): 91 s on 16 vCPUs (AMD EPYC).", "r²SCAN+rVV10 relaxation of a slab, 5 runs (60 to 132 atoms): 29 to 1,470 s each on 16 vCPUs (AMD EPYC, Intel Xeon)."]}